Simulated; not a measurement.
{"formula": "FePd5Ag2", "space_group": "I4/mmm", "property": "relaxed structure and formation energy", "method": {"name": "r²SCAN", "program": "dft", "known_error": "On magnetic metals in our tests, it missed measured formation enthalpies by 0.08 eV per atom and volumes by 2% on average. Its competing phases and elements may have used any of our builds. Put on one zero, their energies agreed within 0.13 meV per atom in nine of ten, but about one magnetic run in fifty ended in another state."}, "notes": ["A learned potential took the relaxation's first steps, and DFT finished it. No distortion of lower symmetry was looked for, except any that an order of spins or orbitals brings, so the crystal may be unstable against one.", "The hull is built from a list of measured and predicted phases of these elements, in the same method. Most of those were relaxed by a learned potential and then loosely by DFT, which in a few left the potential's cell as it was.", "In our tests the cohesive energies of 22 transition metals missed by 0.4 eV per atom on average, and a compound carries its elements' errors in proportion.", "The states at the Fermi level are averaged over about 0.1 eV.", "A label such as Pd1 counts that element's sites, in the structure's order.", "The formation energy is relative to ferromagnetic bcc Fe, fcc Pd (ferromagnetic in r²SCAN, unlike the real metal; the moments lower that metal by about 10 meV per Pd atom) and fcc Ag.", "Our list of phases has no other structure of this formula, so none was compared.", "r²SCAN puts the magnetic metals Cr, Fe and Co too low in energy beside many of their compounds, so one that has been made can seem unstable, most of all where that element is among its competing phases. In our tests, the formation energies of CoSb, Co₂P, Zr₂Co, HfCo₂, FeGe, FeSi and Cr₃Si lay about 0.1 to 0.2 eV per atom above measured ones, but those of Pt's alloys with Cr or Fe (CrPt₃, FePt, FePt₃ and Fe₃Pt) lay about as far below.", "r²SCAN can give a metal moments that are too large, or that the real one lacks, and can choose the wrong order."], "structure": {"cell": {"a": 3.973, "c": 15.431}, "sites": [["Fe", "2a", 0, 0, 0], ["Pd", "2b", 0, 0, 0.5], ["Pd", "8g", 0, 0.5, 0.1178], ["Ag", "4e", 0, 0, 0.2499]], "relaxed_in": "r²SCAN", "before_relaxation": {"source": "a calculated one from the Alexandria database", "space_group": "I4/mmm", "cell": {"a": 3.994, "c": 15.697}, "sites": [["Fe", "2a", 0, 0, 0], ["Pd", "2b", 0, 0, 0.5], ["Pd", "8g", 0, 0.5, 0.1176], ["Ag", "4e", 0, 0, 0.2502]]}}, "values": {"formation_energy_eV_per_atom": -0.109, "energy_above_hull_meV_per_atom": 13, "cohesive_energy_eV_per_atom": 3.97, "band_gap_eV": 0.0, "states_at_fermi_level_per_eV_per_atom": 0.54, "unenhanced_sommerfeld_coefficient_mJ_per_K2_per_mol_of_atoms": 1.27, "density_g_per_cm3": 10.96, "volume_Å3_per_atom": 15.22, "magnetic_order": "antiferromagnetic", "kind_of_order_is_decided_in_this_method": true, "net_moment_μB_per_formula_unit": 0.0, "dimensions_of_bonding": 3, "is_polar": false, "nearest_neighbours_Å": {"Fe–Pd": 2.69, "Pd–Pd": 2.69, "Ag–Ag": 2.81}, "neighbours": {"Fe": "12 Pd (8 at 2.69 and 4 at 2.81 Å) [cuboctahedron]", "Pd1": "8 Pd at 2.69 Å and 4 Fe at 2.81 Å [cuboctahedron]", "Pd2": "2 Fe at 2.69 Å, 6 Pd (2 at 2.69 and 4 at 2.81 Å) and 4 Ag at 2.85 Å [cuboctahedron]", "Ag": "4 Ag at 2.81 Å and 8 Pd at 2.85 Å [cuboctahedron]"}, "shortest_distances_of_other_pairs_Å": {"Fe–Ag": 3.86, "Fe–Fe": 3.97}, "lowest_mixture_of_other_formulas": [{"formula": "Fe2Pd7", "space_group": "Fmmm", "share_of_atoms": 0.562, "formation_energy_eV_per_atom": -0.157, "structure_is_by_analogy": true}, {"formula": "Pd4Ag5", "space_group": "C2/m", "share_of_atoms": 0.402, "formation_energy_eV_per_atom": -0.076, "structure_is_from": "Alexandria"}, {"formula": "PdAg3", "space_group": "P4/mmm", "share_of_atoms": 0.036, "formation_energy_eV_per_atom": -0.075, "structure_is_by_analogy": true}], "energy_above_that_mixture_meV_per_atom": 13}, "run_times": {"relaxation_and_ground_state": ["The learned potential PET-OMat, first guess at the structure, which DFT may not use (8 atoms): 9 s on 4 vCPUs (AMD EPYC).", "r²SCAN single point, 8 runs: from 7 s (8 atoms, 64 k-points, spin-polarised) to 34 s (8 atoms, 800 k-points, spin-polarised) on 4 vCPUs (AMD EPYC), summing to 2.8 min.", "r²SCAN single point, 3 runs (16 atoms, spin-polarised): from 13 s (200 k-points, light settings) to 22 s (392 k-points) on 16 vCPUs (AMD EPYC), summing to 57 s.", "r²SCAN relaxation (8 atoms, 400 k-points, spin-polarised, 5 steps): 11 s on 16 vCPUs (AMD EPYC).", "r²SCAN single point with band energies (16 atoms, 392 k-points, bands at 111 k-points, spin-polarised): 43 s on 16 vCPUs (AMD EPYC).", "Together these used 42 vCPU-minutes."]}}